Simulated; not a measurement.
{"formula": "Fr2NaIrF6", "space_group": "Fm-3m", "property": "relaxed structure and formation energy", "method": {"name": "r²SCAN", "program": "our DFT code", "known_error": "On oxides and halides in our tests, it missed measured formation enthalpies by 0.07 eV per atom and volumes by 1% on average."}, "notes": ["A learned potential took the relaxation's first steps, and DFT finished it. No distortion of lower symmetry was looked for, except any that an order of spins or orbitals brings, so the crystal may be unstable against one.", "The values with spin–orbit coupling rest on a further run, with no atom moved. All the others leave it out. In our tests on six compounds, our DFT code and VASP differed by 0.01 eV per atom on average in the coupling's effect on the formation energy.", "The hull is built from a list of measured and predicted phases of these elements, in the same method. Most of those were relaxed by a learned potential and then loosely by DFT, which in a few left the potential's cell as it was.", "The formation energy is relative to bcc Fr (a calculated form, as the solid has never been made), bcc Na, fcc Ir and F₂ molecules.", "Our list of phases has no other structure of this formula, so none was compared.", "Nearly all the compounds of Fr from which the hull is built are copies of like elements' compounds, so a missing competing phase is likelier than usual.", "Francium has no stable isotope, so this crystal is radioactive.", "In our tests on compounds of Rh, Ir, Pd, Pt or Au with oxygen or a halogen, the gap in r²SCAN was typically 30 to 50% narrower than HSE06's, which may itself be too wide.", "With spin–orbit coupling a gap in r²SCAN is usually too narrow, so it needn't be nearer the real one than the gap without."], "values": {"formation_energy_eV_per_atom": -2.491, "energy_above_hull_meV_per_atom": 2, "band_gap_eV": 2.81, "gap_is_direct": true, "least_direct_gap_eV": 2.81, "density_g_per_cm3": 7.34, "volume_Å3_per_atom": 17.54, "magnetic_order": "none", "formation_energy_with_spin_orbit_eV_per_atom": -2.502, "band_gap_with_spin_orbit_eV": 2.5, "least_direct_gap_with_spin_orbit_eV": 2.5, "dimensions_of_bonding": 3, "is_polar": false, "nearest_neighbours_Å": {"Ir–F": 2.04, "Na–F": 2.41, "Fr–F": 3.15}, "neighbours": {"Fr": "12 F at 3.15 Å [FrF₁₂ cuboctahedron]", "Na": "6 F at 2.41 Å [NaF₆ octahedron]", "Ir": "6 F at 2.04 Å [IrF₆ octahedron]", "F": "1 Ir at 2.04 Å, 1 Na at 2.41 Å and 4 Fr at 3.15 Å"}, "shortest_distances_of_other_pairs_Å": {"Fr–Na": 3.85, "Fr–Ir": 3.85}, "lowest_mixture_of_other_formulas": [{"formula": "Fr3IrF7", "space_group": "P4/mbm", "share_of_atoms": 0.55, "formation_energy_eV_per_atom": -2.475, "structure_is_by_analogy": true}, {"formula": "Fr2IrF6", "space_group": "P-3m1", "share_of_atoms": 0.225, "formation_energy_eV_per_atom": -2.406, "structure_is_by_analogy": true}, {"formula": "NaF", "space_group": "Fm-3m", "share_of_atoms": 0.2, "formation_energy_eV_per_atom": -2.951, "structure_is_from": "the Materials Project"}, {"formula": "Ir", "share_of_atoms": 0.025}], "energy_above_that_mixture_meV_per_atom": 2}, "structure": {"cell": {"a": 8.887}, "sites": [["Fr", "8c", 0.25, 0.25, 0.25], ["Na", "4a", 0, 0, 0], ["Ir", "4b", 0.5, 0.5, 0.5], ["F", "24e", 0.271, 0, 0]], "relaxed_in": "r²SCAN", "before_relaxation": {"source": "a guess, made by putting other elements into another crystal's structure, with its cell estimated from like compounds, by learned potentials and a fit to DFT's volumes", "space_group": "Fm-3m", "cell": {"a": 8.858}, "sites": [["Fr", "8c", 0.25, 0.25, 0.25], ["Na", "4a", 0, 0, 0], ["Ir", "4b", 0.5, 0.5, 0.5], ["F", "24e", 0.2678, 0, 0]]}}, "notes_on_the_results": {"notes": ["Through its 6 F, Na shares corners with 6 Ir. Through its 6 F, Ir shares corners with 6 Na. That count leaves out Fr.", "The relaxed crystal is itself among the listed phases, one built by analogy with a form of Cs₂NaIrF₆.", "No moments survive from a start with parallel spins.", "The band gap is direct, at X. The valence bands are as high at W, to within 0.01 eV."]}, "run_times": {"relaxation_and_ground_state": ["The learned potential PET-MAD, first guess at the structure, which DFT may not use (10 atoms): 20 s on 4 vCPUs (AMD EPYC).", "Our DFT code, r²SCAN single point, 3 runs (10 atoms): from 3 s (6×6×6 k-mesh) to 10 s (4×4×4 k-mesh, spin-polarised) on 4 vCPUs (AMD EPYC), summing to 16 s.", "Our DFT code, r²SCAN relaxation (10 atoms, 4×4×4 k-mesh, 4 steps): 24 s on 4 vCPUs (Intel Xeon).", "Our DFT code, r²SCAN single point with band energies, 3 runs (10 atoms, 4×4×4 k-mesh): from 4 s (bands at 11 k-points) to 13 s (bands at 32 k-points) on 4 vCPUs, summing to 27 s.", "Our DFT code, r²SCAN+SOC single point with band energies (10 atoms, 4×4×4 k-mesh, bands at 8 k-points): 18 s on 4 vCPUs (AMD EPYC).", "Our DFT code, r²SCAN+SOC single point with band energies (10 atoms, 4×4×4 k-mesh, with a search for the band edges over many further k-points): 22 s on 16 vCPUs (AMD EPYC).", "Together these used 13 vCPU-minutes."]}}